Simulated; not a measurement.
{"formula": "InAlAs2", "space_group": "I-42d", "property": "dielectric response", "method": {"name": "r²SCAN perturbation theory for the field, and r²SCAN+rVV10 finite displacements for the vibrations, at 0 K", "program": "dft", "known_error": "In our tests against measurements, in r²SCAN, electronic permittivities of main-group and closed-shell compounds were typically 4% too high (65 crystals), and static ones under 20 were 4% off (85, mostly measured at room temperature)."}, "notes": ["In our tests on crystals that have gaps under 1.5 eV and no Pb or Bi, the electronic permittivity was up to 40% off.", "The indices and the reflectance, at normal incidence, hold well below the gap and above the vibrations, and the polarisability is by Clausius and Mossotti's relation. A single permittivity is a mean over directions, and the single index and the reflectance follow from the mean electronic permittivity. The principal indices are listed lowest first, and the birefringence is their spread.", "Tensors have x along a and y in the plane of a and b, and a Born tensor is that of the atom at its site's listed position, with a row for each direction of the field.", "The listed frequencies are harmonic, at Γ and transverse, with each degenerate set given once. Stability away from Γ wasn't calculated.", "The static permittivity is for a cell that keeps its shape, so it leaves out any part from a piezoelectric strain.", "The remaining notes are on the crystal's structure and ground state.", "The gap in r²SCAN+rVV10 is typically 20 to 30% too narrow, by our tests."], "values": {"static_permittivity": 12.3, "electronic_permittivity": 9.8, "ionic_permittivity": 2.5, "refractive_index": 3.13, "principal_refractive_indices": [3.105, 3.142, 3.142], "birefringence": 0.037, "reflectance_below_the_gap": 0.266, "electronic_polarisability_Å3_per_formula_unit": 17.9, "static_permittivity_tensor": [[12.3, 0, 0], [0, 12.3, 0], [0, 0, 12.2]], "electronic_permittivity_tensor": [[9.87, 0, 0], [0, 9.87, 0], [0, 0, 9.64]], "born_charges_e": [{"site": "In", "mean": 2.51, "tensor": [[2.53, -0.21, 0], [0.21, 2.53, 0], [0, 0, 2.48]]}, {"site": "Al", "mean": 2.19, "tensor": [[2.18, 0.27, 0], [-0.27, 2.18, 0], [0, 0, 2.21]]}, {"site": "As", "mean": -2.35, "tensor": [[-2.36, 0, 0], [0, -2.34, 0.24], [0, 0.26, -2.34]]}], "infrared_active_frequencies_cm-1": [66, 93, 117, 195, 215, 220, 329, 348, 356], "permittivity_that_each_adds": [0.02, 0.18, 0.19, 0.38, 0.27, 0.31, 0.07, 0.72, 0.36], "other_optical_frequencies_cm-1": [86, 188, 190, 214, 217, 359], "highest_polar_longitudinal_frequency_cm-1": 376}, "structure": {"cell": {"a": 5.871, "c": 11.693}, "sites": [["In", "4a", 0, 0, 0], ["Al", "4b", 0, 0, 0.5], ["As", "8d", 0.2761, 0.25, 0.125]], "relaxed_in": "r²SCAN+rVV10", "starting_structure": "a calculated one from the Alexandria database"}, "ground_state": {"method": "r²SCAN+rVV10", "program": "dft", "energy_above_hull_meV_per_atom": 0, "magnetic_order": "none"}, "notes_on_the_results": {"notes": ["Of the 2.50 that the ions add to the mean permittivity, 0.72 comes from the vibration at 348 cm⁻¹ (kinetic energy 77% Al and 23% As), 0.38 from that at 195 cm⁻¹ (50% In and 43% As) and 0.36 from that at 356 cm⁻¹ (71% Al and 28% As). The lowest vibration that adds 0.1 or more is at 93 cm⁻¹ (48% As, 33% In and 19% Al), and adds 0.18. The polar vibrations' mean frequency, weighted by what each adds and taken over inverse squares, is 193 cm⁻¹. That leaves out those under 93 cm⁻¹, which together add only 0.02.", "The lowest optical vibration's kinetic energy is 60% In and 36% As, and the highest one's 89% Al.", "The remaining notes are on the crystal's structure and ground state.", "An estimate puts this formula's other structure higher. It rests on a stored DFT result in the DFT code's r²SCAN, shifted by a fit to the scale of the DFT code's r²SCAN+rVV10. Only the shift depends on a structure that a learned potential relaxed."]}, "run_times": {"this_property": ["r²SCAN+rVV10 finite-difference Γ-point phonons with their ground state (8 atoms, 147 k-points): 80 s on 16 vCPUs (AMD EPYC).", "r²SCAN DFPT permittivity and Born charges with their ground state (8 atoms, 147 k-points, 1,120-point k-mesh for the field's response in a reduced basis): 9.2 min on 16 vCPUs (AMD EPYC).", "Together these used 2.8 vCPU-hours."]}}